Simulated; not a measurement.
{"material": "amorphous Al₄₃Na₂₉Si₂₈ oxide", "nominal_atomic_percent": {"Al": 18.3, "Na": 12.34, "O": 57.45, "Si": 11.91}, "how_its_cells_were_made": "The learned potential PET-MAD-S 1.6 cooled 6 melts of about 100 atoms (starting temperature 3700 to 4300 K) at 81 to 94 K/ps, with its pressure corrected to DFT's, to 45% of their starting temperature, and then to 300 K in a few ps. VASP, in r²SCAN+rVV10 without spin, then relaxed each glass's atoms and volume at 0 K. Springs kept the hot anions from pairing. So fast a quench leaves more disorder than a real glass has, and the composition may really crystallise or unmix.", "cells": 6, "density": {"method": "The volume that VASP's r²SCAN+rVV10 gave after the learned potential's quench.", "known_error": "It was 4% from the measured density (root mean square) in 45 oxide glasses and dense films.", "g_per_cm3": 2.53}, "thermal_conductivity": {"method": "Calculated by the harmonic theory of Allen and Feldman, in r²SCAN+rVV10 without spin, by our plane-wave PAW DFT code. That relaxed each cell's atoms again at its volume, to 0.003 eV/Å, and found its force constants by perturbation theory, at 500 eV and Γ. They were interpolated to 4×4×4 wavevectors, with the long-ranged forces of the Born charges. A mode's diffusivity sums its couplings to the others by the heat flux, and we gave that sum's delta function a Gaussian's standard deviation of 1.2 to 1.3 meV, which is four spacings of the lower half of the modes. The modes have Bose–Einstein statistics, and the structure is frozen at every temperature. Anharmonicity, the long free paths of sound waves, any electrons' heat and a film's interfaces are left out.", "known_error": "It usually reads low, and it failed its check on films. For about 55 bulk oxide glasses at room temperature, it gave a median 0.8 of the measured value, and 0.65 to 1.1 for eight in ten. About a quarter of those were measured as diffusivities, which we multiplied by our own heat capacities. For 19 oxide and nitride films the median was 0.8 too, but that range was 0.5 to 1.6, and it predicted the changes between one laboratory's films no better than assuming none. In–Zn and In–Ga–Zn oxides read 0.45 to 0.75, and no oxide of Hf or Zr could be checked. Other temperatures are nearly unchecked, and the cold values can be much lower still, as Si₃N₄'s was at 100 K.", "numerical_tests": "In tests on three to fourteen oxide cells each, other k-points, a higher cutoff or HSE06 moved the value at 300 K by under 2%. Twice the atoms moved Al₂O₃'s by 2%, and SiO₂'s by −1 ± 8%. VASP's force constants, with our own sum, agreed within 3% in two cells.", "at_300_k_w_per_m_k": 0.912, "its_standard_error_over_the_cells": 0.03, "by_cell_at_300_k_w_per_m_k": {"1": 0.908, "2": 0.838, "3": 0.943, "4": 1.01, "5": 0.835, "6": 0.94}, "thermal_diffusivity_at_300_k_mm2_per_s": 0.443, "by_temperature_w_per_m_k": {"100 K": 0.457, "150 K": 0.638, "200 K": 0.761, "250 K": 0.849, "300 K": 0.912, "400 K": 0.996, "500 K": 1.05, "600 K": 1.08}}, "minimum_thermal_conductivity": {"method": "Cahill and Pohl's formula, for comparison, with the speeds of sound from Voigt's averages of VASP's r²SCAN+rVV10 elastic constants. For those a learned potential proposed how the ions follow a strain.", "known_error": "For about 75 oxides and nitrides, the value at 300 K was a median 1.0 times the measured one, and 0.7 to 1.6 for eight in ten. Such cells' Young's moduli average about a fifth under the measured ones, so the speeds are probably a tenth low.", "longitudinal_and_transverse_speeds_km_per_s": [5.89, 3.45], "at_300_k_w_per_m_k": 1.1, "at_high_temperature_w_per_m_k": 1.3}, "thermodynamics": {"method": "Our harmonic sums over the same r²SCAN+rVV10 modes of our DFT code, at constant volume.", "known_error": "They weren't checked against measurements. They leave out anharmonicity, expansion, the glass transition and the configurational entropy.", "heat_capacity_j_per_g_k": {"100 K": 0.322, "150 K": 0.487, "200 K": 0.62, "250 K": 0.727, "300 K": 0.814, "400 K": 0.94, "500 K": 1.02, "600 K": 1.07}, "vibrational_entropy_at_300_k_j_per_k_and_mole_of_atoms": 16.7, "zero_point_energy_mev_per_atom": 87.7}, "vibrations": {"method": "Our sums over the same harmonic r²SCAN+rVV10 modes and Allen–Feldman diffusivities of our DFT code, with the cells pooled. A participation ratio is 1 where all atoms share a mode's energy equally.", "known_error": "They weren't checked against measurements. In four cells of various glasses, VASP's wavenumbers agreed within about 5 cm⁻¹ (root mean square). So small a cell describes the lowest band poorly, and overstates a localised mode's participation ratio.", "columns": ["per cent of the modes", "their mean diffusivity in mm²/s", "per cent of the conductivity at 300 K", "their mean participation ratio at Γ", "per cent of the infrared intensity at Γ, by the Born charges of every cell"], "by_wavenumber_per_cm": {"0 to 100": [7.0, 0.698, 16.4, 0.25, 0.8], "100 to 200": [16.3, 0.55, 29.2, 0.35, 2.8], "200 to 300": [14.5, 0.511, 22.5, 0.43, 3.4], "300 to 400": [12.7, 0.418, 14.4, 0.45, 5.6], "400 to 500": [10.0, 0.307, 7.3, 0.42, 7.8], "500 to 600": [6.7, 0.259, 3.4, 0.32, 5.6], "600 to 700": [7.4, 0.262, 3.1, 0.3, 8.8], "700 to 800": [7.1, 0.192, 1.8, 0.25, 12.0], "800 to 900": [4.4, 0.108, 0.5, 0.09, 14.5], "900 to 1000": [6.4, 0.139, 0.7, 0.13, 19.6], "1000 to 1100": [5.8, 0.215, 0.7, 0.14, 15.1], "1100 to 1200": [1.8, 0.177, 0.1, 0.05, 4.0]}}, "dielectric_response": {"method": "Perturbation theory in r²SCAN+rVV10 by our DFT code, on a shifted 2×2×2 mesh, with the ions' part from the harmonic modes at Γ. One soft mode can dominate that part in a cell, so these are medians over every cell.", "known_error": "These weren't themselves checked against measurements. In 356 oxide cells both constants were a median 2% above those of a method in VASP, whose static constant erred by about 25% against measured oxides. That one was 1.6 to 1.8 times too high for five of nine films with much La or Zr, and only 0.4 to 0.6 of the four highest measured constants, those of Nb₂O₅, SrTa₂O₆, LaLuO₃ and a bismuth borate.", "electronic_dielectric_constant": 2.35, "static_dielectric_constant": 6.91, "mean_born_charges_e": {"Al": 2.55, "Na": 1.09, "O": -1.66, "Si": 2.98}}, "run_times": ["r²SCAN+rVV10 relaxation, perturbation theory with a field and Allen–Feldman sums in our DFT code, 6 runs (99 to 103 atoms): 376 to 457 s each on 16 vCPUs (AMD EPYC)."]}